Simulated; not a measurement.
{"material": "amorphous In₉₁Zn₉ oxide", "family": "amorphous oxide semiconductors", "design": {"base": "In", "second": "Zn", "second_percent": 9, "third": null, "third_percent": 0, "fourth": null, "fourth_percent": 0}, "nominal_atomic_percent": {"In": 37.07, "O": 59.27, "Zn": 3.67}, "method": "One cell of this glass, which learned potentials quenched from the melt and DFT then relaxed. One cell's values scatter about the glass's. Springs kept the hot anions from pairing. So fast a quench leaves more disorder than a real glass has, and the composition may really crystallise or unmix. VASP then calculated the cells in r²SCAN+rVV10 at one k-point, without spin. A cell counts as relaxed if no force is over 0.15 eV/Å. A learned potential proposes how the ions follow a strain or a field, and directions in which it slides are pinned. That can leave one cell's modulus a fifth too high. The moduli are Voigt's averages, an upper bound. Neighbours are counted within 1.32 times the cation's usual distance to its three nearest anions, and their means are over the cations. The mean bond length averages each kind of bond's median. The formation energy is from the elements' crystals and molecules, whose runs had their own cutoff and k-meshes, with no correction. The electrons' responses are plain r²SCAN's. ε∞ is from our DFT code, by perturbation theory on a 3×3×3 mesh, with the cells as VASP had relaxed them. The ions' part of κ is VASP's, with Born charges from a finite field at one k-point. The spectrum is VASP's, of independent electrons on a 3×3×3 mesh, with the empty bands raised by HSE06's shift. Tauc's line is fitted where α is 30,000 to 200,000 per cm, and no gap is given where it ends well below the cells' lowest transitions. The index is at 633 nm, from our DFT code's ε∞, with that spectrum's dispersion.", "check_against_measurements": {"summary": "Against measurements on dense films and bulk glasses of oxides and oxynitrides, this method's mean error, and its root-mean-square error in a change, were: density 1% low and 5% (45 cases); Young's modulus 18% low and 21% (29 cases); index 1% high and 3% (34 cases); dielectric constant κ 3% low and 37% (76 cases); Tauc gap 13% low and 23% (31 cases, and 1 with no value). Over amorphous materials of all sorts, they were 1% high and 2% for 50 bond lengths, and 1% high and 13% for 53 coordination numbers. No formation energy or thermal conductivity was compared. Those cases had ε∞ from VASP's finite field at one k-point, so the index and κ with our DFT code's ε∞ haven't been compared with measurements.", "properties": {"density": {"bar": "met", "least_change_taken_as_resolved": "12%"}, "Young's modulus": {"bar": "missed, with an error in a change of 21% (23% among films), against a bar of 11% and 64% for predicting no change", "least_change_taken_as_resolved": "26%"}, "refractive index": {"bar": "missed, with an error in a change of 4.1% among films, against a bar of 3.5% and 19% for predicting no change", "least_change_taken_as_resolved": "7%"}, "dielectric constant κ": {"bar": "missed, with an error in a change of 37% (45% among films), against a bar of 15% and 90% for predicting no change", "least_change_taken_as_resolved": "57%"}, "mean bond length": {"bar": "missed, with an error in a change of 2.7% among films, against a bar of 2% and 22% for predicting no change", "least_change_taken_as_resolved": "4%"}, "mean coordination number": {"bar": "missed, with an error in a change of 13% (15% among films), against a bar of 10% and 69% for predicting no change", "least_change_taken_as_resolved": "17%"}}}, "atoms_in_the_cell": {"In": 38, "O": 60, "Zn": 3}, "density_g_per_cm3": 6.778, "youngs_modulus_gpa": 101.419, "mean_coordination": 5.585, "mean_bond_length_angstrom": 2.156, "formation_energy_ev_per_atom": -1.759, "static_dielectric_constant": 14.94, "refractive_index": 2.202, "bulk_modulus_gpa": 110.012, "shear_modulus_gpa": 37.665, "electronic_dielectric_constant": 4.508, "hse06_gap_between_levels_at_gamma_ev": 1.887, "failures": [], "structure_from_the_learned_potential": {"cubic_cell_side_angstrom": 11.079, "positions_angstrom": {"In": [[7.151, 5.716, 10.042], [10.014, 0.605, 8.159], [10.081, 6.112, 1.35], [10.543, 9.608, 6.141], [3.577, 4.053, 6.061], [9.517, 8.633, 9.572], [0.758, 1.488, 5.605], [0.577, 0.489, 0.151], [9.577, 6.719, 4.41], [4.676, 4.36, 3.203], [5.331, 10.059, 3.171], [2.984, 1.455, 3.185], [6.801, 10.732, 8.855], [1.687, 6.942, 6.575], [0.555, 4.519, 4.778], [1.362, 9.282, 3.117], [2.253, 3.585, 0.393], [6.654, 2.661, 8.782], [9.961, 3.56, 10.349], [2.976, 9.939, 5.625], [1.585, 9.733, 8.819], [3.466, 1.183, 8.354], [4.52, 8.431, 8.391], [4.088, 7.098, 4.524], [9.026, 9.161, 2.729], [9.446, 5.704, 7.609], [6.489, 6.778, 2.536], [10.845, 2.708, 2.28], [1.194, 6.675, 9.867], [6.807, 4.493, 6.179], [8.486, 1.028, 4.32], [7.201, 8.972, 5.792], [1.176, 3.533, 8.118], [5.581, 2.301, 0.883], [4.192, 7.047, 0.356], [3.562, 10.259, 0.331], [4.134, 4.772, 9.118], [8.142, 0.507, 0.922]], "O": [[9.932, 0.541, 5.73], [0.782, 11.027, 7.262], [0.287, 4.263, 0.803], [4.324, 6.308, 2.475], [4.391, 0.534, 1.813], [9.181, 9.641, 7.692], [10.991, 5.047, 9.023], [10.839, 10.336, 9.79], [2.446, 0.285, 9.99], [4.358, 0.164, 4.7], [7.868, 4.345, 8.232], [4.641, 8.83, 1.363], [0.665, 7.906, 8.212], [10.709, 7.452, 10.98], [4.056, 2.828, 4.412], [9.431, 2.793, 3.735], [6.606, 4.704, 2.573], [7.011, 2.663, 5.173], [6.946, 10.831, 4.828], [10.467, 5.233, 3.23], [5.462, 1.153, 7.757], [2.5, 2.294, 6.832], [2.827, 8.248, 9.968], [1.627, 10.064, 1.228], [1.548, 1.848, 1.402], [9.044, 8.722, 4.882], [2.397, 5.574, 4.958], [3.325, 8.888, 3.767], [1.667, 0.078, 4.255], [7.137, 9.842, 1.978], [9.534, 0.054, 2.609], [6.41, 7.035, 0.469], [5.106, 6.599, 9.348], [10.832, 8.046, 2.871], [3.342, 10.206, 7.668], [8.51, 7.094, 2.535], [8.461, 6.966, 8.94], [6.023, 8.125, 4.173], [8.701, 4.882, 0.195], [8.065, 9.893, 10.492], [1.234, 2.756, 3.876], [5.19, 3.896, 7.477], [2.772, 5.571, 10.797], [9.866, 1.763, 0.538], [6.627, 1.255, 10.538], [1.143, 8.707, 5.399], [6.312, 9.122, 7.559], [2.896, 3.044, 9.519], [5.134, 5.33, 5.112], [11.055, 2.17, 9.226], [8.165, 6.016, 5.858], [11.066, 3.331, 6.402], [5.197, 9.806, 9.959], [3.908, 3.284, 1.591], [10.855, 6.154, 6.048], [5.797, 3.941, 10.31], [8.105, 1.223, 8.306], [2.513, 5.216, 7.711], [3.63, 7.84, 6.487], [7.103, 1.831, 2.231]], "Zn": [[7.752, 3.438, 3.212], [5.689, 1.252, 5.624], [6.46, 9.023, 0.271]]}}, "structure_relaxed_by_dft": {"cubic_cell_side_angstrom": 11.058, "positions_angstrom": {"In": [[7.136, 5.71, 10.021], [9.997, 0.609, 8.139], [10.068, 6.098, 1.347], [10.519, 9.57, 6.127], [3.567, 4.042, 6.052], [9.506, 8.617, 9.548], [0.739, 1.481, 5.589], [0.583, 0.501, 0.139], [9.535, 6.696, 4.398], [4.671, 4.354, 3.204], [5.335, 10.053, 3.172], [2.984, 1.451, 3.191], [6.799, 10.706, 8.831], [1.675, 6.924, 6.554], [0.532, 4.499, 4.783], [1.362, 9.263, 3.097], [2.254, 3.577, 0.399], [6.636, 2.658, 8.766], [9.93, 3.552, 10.33], [2.956, 9.929, 5.616], [1.586, 9.711, 8.802], [3.465, 1.178, 8.331], [4.512, 8.411, 8.37], [4.077, 7.089, 4.512], [9.032, 9.146, 2.7], [9.425, 5.693, 7.597], [6.476, 6.779, 2.52], [10.827, 2.698, 2.281], [1.191, 6.648, 9.834], [6.791, 4.492, 6.169], [8.46, 1.021, 4.314], [7.195, 8.933, 5.778], [1.168, 3.513, 8.11], [5.575, 2.298, 0.895], [4.183, 7.039, 0.354], [3.571, 10.249, 0.329], [4.124, 4.764, 9.108], [8.132, 0.509, 0.914]], "O": [[9.903, 0.527, 5.724], [0.792, 10.998, 7.239], [0.285, 4.258, 0.8], [4.306, 6.291, 2.463], [4.394, 0.54, 1.809], [9.144, 9.624, 7.671], [10.965, 5.029, 9.006], [10.817, 10.317, 9.767], [2.444, 0.291, 9.971], [4.331, 0.173, 4.686], [7.865, 4.334, 8.222], [4.638, 8.815, 1.373], [0.637, 7.892, 8.184], [10.685, 7.431, 10.947], [4.074, 2.814, 4.415], [9.436, 2.783, 3.756], [6.606, 4.709, 2.594], [7.013, 2.659, 5.178], [6.921, 10.798, 4.815], [10.434, 5.208, 3.225], [5.457, 1.144, 7.735], [2.487, 2.288, 6.812], [2.814, 8.22, 9.94], [1.637, 10.055, 1.216], [1.551, 1.844, 1.409], [9.031, 8.709, 4.849], [2.384, 5.556, 4.943], [3.322, 8.876, 3.759], [1.643, 0.072, 4.236], [7.138, 9.836, 1.974], [9.543, 0.064, 2.604], [6.4, 7.029, 0.457], [5.105, 6.584, 9.313], [10.826, 8.014, 2.836], [3.34, 10.184, 7.651], [8.497, 7.085, 2.515], [8.446, 6.957, 8.923], [6.01, 8.108, 4.165], [8.676, 4.878, 0.196], [8.066, 9.884, 10.468], [1.245, 2.752, 3.881], [5.18, 3.883, 7.469], [2.769, 5.556, 10.783], [9.844, 1.768, 0.54], [6.607, 1.251, 10.521], [1.138, 8.676, 5.376], [6.285, 9.114, 7.53], [2.895, 3.031, 9.504], [5.118, 5.33, 5.118], [11.044, 2.152, 9.227], [8.119, 6.047, 5.86], [11.013, 3.314, 6.409], [5.185, 9.792, 9.936], [3.9, 3.27, 1.605], [10.818, 6.14, 6.036], [5.783, 3.938, 10.304], [8.098, 1.235, 8.305], [2.495, 5.21, 7.706], [3.617, 7.817, 6.48], [7.108, 1.834, 2.235]], "Zn": [[7.758, 3.443, 3.224], [5.666, 1.257, 5.613], [6.453, 9.014, 0.269]]}}, "run_times": ["melt and quench on the learned potential PET-MAD-S 1.6, 5 runs (98 to 103 atoms): 2,167 to 8,448 s each on 16 vCPUs (AMD EPYC, Intel Xeon).", "melt and quench on the learned potential PET-MAD-S 1.6 (101 atoms): 14,537 s on 4 vCPUs (AMD EPYC).", "r²SCAN response to a field in our DFT code, 4 runs (98 to 103 atoms): 30 to 35 s each on one H100."]}